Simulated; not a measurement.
{"series": "Mg in place of Cu at the grain boundaries of CuAl2 (θ phase)", "what_changes": "the boundary", "about": "These values are gathered from the members' own records, and the series may have further members that aren't given here. A pair of members is compared in the methods that have both. The methods disagree on it if two put it in opposite orders, each by more than any stated margin, and it's otherwise too close to tell if one is within that margin. Signs are counted likewise. A percentage is null where the mean size is within the margin. Agreement between methods doesn't show that they're right.", "quantities": [{"quantity": "segregation energy, in eV: the guest's lowest form at the boundary less its lowest in the bulk, so negative where it's bound", "methods_and_checks": ["r²SCAN relaxations, from a learned potential's search, with the other methods as single points on those structures, scaled to their own lattices. They're at 0 K, with one guest in a small periodic cell. A guest is kept to its named sort of site, in the bulk too, though it may prefer another. In our tests on 6 cases in conducting compounds, twice the area moved the lowest segregation energy by 0.03 eV on average (3% of the mean size, and at most 0.05 eV), and the change in the work of separation by 0.02 eV on average (2% of the mean size, and at most 0.03 eV). Harder searches on other potentials found a form over 0.05 eV lower, in the bulk or at the boundary, in 1 of 20 random cases, and on the faces in 1 of 20. The wider cells were of NiAl, RuAl and TiN, the searches were in those, ZrN and TaN, and neither had a silicide or an antisite. Too few measurements could be compared to pass or fail our segregation energies in conducting compounds. Against the only one, a loosely measured free energy in NiAl, r²SCAN bound the guest too strongly, by 438% of the measured size."], "members": [{"member": "(101)[010] symmetric tilt boundary", "r²SCAN": -0.36, "PBEsol": -0.23, "RPBE": -0.32}, {"member": "(112)[1-10] symmetric tilt boundary", "r²SCAN": -1.01, "PBEsol": -0.94, "RPBE": -0.85}, {"member": "Σ5 (310)[001] symmetric tilt boundary", "r²SCAN": -0.26, "PBEsol": -0.16, "RPBE": -0.21}, {"member": "(211) twin boundary", "note": "A form at the boundary that relaxed about 0.2 eV lower isn't counted, since in it the guest or a host's atom moved to the other element's site.", "r²SCAN": -0.71, "PBEsol": -0.66, "RPBE": -0.59}], "agreement": {"margin": 0.05, "all methods": {"on_each_member's_sign": {"agree": 4, "disagree": 0}, "on_each_pair's_order": {"agree": 6, "disagree": 0}}, "PBEsol against r²SCAN": {"on_each_member's_sign": {"agree": 4, "disagree": 0}, "on_each_pair's_order": {"agree": 6, "disagree": 0}, "mean_difference": 0.0875, "mean_absolute_difference_as_percent_of_the_mean_size": 15.0, "mean_absolute_difference_in_changes_between_members_as_percent_of_their_mean_size": 10.4}, "RPBE against r²SCAN": {"on_each_member's_sign": {"agree": 4, "disagree": 0}, "on_each_pair's_order": {"agree": 6, "disagree": 0}, "mean_difference": 0.0925, "mean_absolute_difference_as_percent_of_the_mean_size": 15.8, "mean_absolute_difference_in_changes_between_members_as_percent_of_their_mean_size": 16.5}}}, {"quantity": "change in the ideal work of separation, in eV for each guest, when the boundary is parted into two free faces, with the guest in its lowest form on or just under either face", "methods_and_checks": ["r²SCAN relaxations, from a learned potential's search, with the other methods as single points on those structures, scaled to their own lattices. They're at 0 K, with one guest in a small periodic cell. A guest is kept to its named sort of site, in the bulk too, though it may prefer another. In our tests on 6 cases in conducting compounds, twice the area moved the lowest segregation energy by 0.03 eV on average (3% of the mean size, and at most 0.05 eV), and the change in the work of separation by 0.02 eV on average (2% of the mean size, and at most 0.03 eV). Harder searches on other potentials found a form over 0.05 eV lower, in the bulk or at the boundary, in 1 of 20 random cases, and on the faces in 1 of 20. The wider cells were of NiAl, RuAl and TiN, the searches were in those, ZrN and TaN, and neither had a silicide or an antisite. Too few measurements could be compared to pass or fail our changes to cohesion in conducting compounds. r²SCAN had the right sign for 0 of 2 guests that mechanical tests find to strengthen NiAl's boundaries, or for 2 of 2 with the guest left where the cut finds it. No other compound was checked."], "members": [{"member": "(101)[010] symmetric tilt boundary", "r²SCAN": -1.23, "PBEsol": -1.31, "RPBE": -0.96}, {"member": "(112)[1-10] symmetric tilt boundary", "note": "So its faces are metastable, and the value of a guest that disturbs them is unsure by up to about 0.7 eV."}, {"member": "Σ5 (310)[001] symmetric tilt boundary", "r²SCAN": -1.62, "PBEsol": -1.68, "RPBE": -1.27}, {"member": "(211) twin boundary", "note": "A form at the boundary that relaxed about 0.2 eV lower isn't counted, since in it the guest or a host's atom moved to the other element's site.", "r²SCAN": -0.85, "PBEsol": -0.87, "RPBE": -0.62}]}]}